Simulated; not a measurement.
{"formula": "ScPd4CuGa2", "space_group": "P4/mmm", "property": "optical response and colour of a metal", "method": {"name": "r²SCAN", "program": "dft", "known_error": "In our tests on 21 metals, its reflectance near 633 nm missed the measured one by 4 percentage points in the median, but by 19 to 28 in copper, TiN and AuAl₂, and in an earlier test by 38 in VN."}, "notes": ["The spectrum is that of independent particles, without local fields or spin–orbit coupling. The free electrons' damping isn't calculated, but taken as 0.1 eV. The transitions between bands are smeared by 0.1 eV, and their lifetimes, which would smooth peaks and dips, are left out.", "A reflectance is a flat surface's at normal incidence, and the colour is that of its mirror reflection in daylight. They and ε are means over polarisations. The film is free-standing and has that mean ε, and the sunlight is AM1.5G. The sphere is far smaller than the wavelength, and a value for a range is a mean over photon energy. The dip is the lowest clear local minimum from 390 to 750 nm, and its place is only rough.", "The lowest plasmon is taken as the first energy at which ε₁ rises through zero with an ε₂ under 2, or under 5 if that zero is sharp. The strongest peak of energy loss can lie far higher. Over 8 eV ε₁ often grazes zero, so the plasmon can be many eV wide, and another zero could have counted. Its energy hasn't been tested against measurement."], "structure": {"cell": {"a": 4.382, "c": 6.163}, "sites": [["Sc", "1a", 0, 0, 0], ["Pd", "4i", 0, 0.5, 0.2605], ["Cu", "1d", 0.5, 0.5, 0.5], ["Ga", "1b", 0, 0, 0.5], ["Ga", "1c", 0.5, 0.5, 0]], "relaxed_in": "r²SCAN", "starting_structure": "a calculated one from the Open Quantum Materials Database"}, "values": {"unscreened_plasma_energy_of_free_electrons_eV": 5.37, "least_unscreened_plasma_energy_over_polarisations_eV": 4.23, "polarisation_of_plasmon_and_onset": "across c", "lowest_plasmon_eV": 12.85, "interband_onset_eV": null, "reflectance_percent": {"450 nm": 48, "550 nm": 47, "633 nm": 44, "650 nm": 44}, "permittivity_at_633_nm": {"ε1": 3.5, "ε2": 16}, "dip_in_reflectance": {"wavelength_nm": 690, "reflectance_percent": 43}, "interband_ε2": {"0.5 eV": 57, "0.75 eV": 33, "1 eV": 14, "1.25 eV": 7.4, "1.5 eV": 7.8, "2 eV": 16, "3 eV": 13, "5 eV": 6.7}, "colour_CIELAB": {"L*": 74, "a*": -2, "b*": -1, "C*": 2}, "sunlight_absorbed_by_an_opaque_piece_percent": 41, "daylight_through_a_10_nm_film_percent": 28, "width_of_hyperbolic_range_eV": 0.0, "absorption_of_a_small_sphere_in_water_um2_per_um3": {"400 to 700 nm": 16, "700 to 1350 nm": 9.4}, "mean_interband_ε2_from_800_to_2500_nm": 20}, "ground_state": {"method": "r²SCAN", "program": "dft", "energy_above_hull_meV_per_atom": 44, "magnetic_order": "none"}, "notes_on_the_results": {"notes": ["The free electrons' plasma energy is 5.37 eV (5.9 across c and 4.2 along c). The plasmon is given for light polarised across c, where the crystal conducts best. That polarisation's ε₁ first rises through zero at 1.76 eV, but with an ε₂ of 8.6 that is too damped to count as a plasmon. The lowest zero that is sharp, or has little loss, is the plasmon at 12.85 eV.", "Up to 8 eV, the mean ε₂ of the transitions between bands has a local peak of 16 at 2.2 eV. For light polarised across c, the ε₂ of the transitions between bands is already over 1 at 0.3 eV, the lowest energy that is looked at, so no onset is given. A clear window, in which it stays under 1 just above the plasmon, is looked for only where the plasmon lies under 5 eV.", "At 633 nm, by axis, ε is 2.7 + 10i across c and 5.0 + 27i along c. Depending on the polarisation, it reflects 39% across c and 56% along c, a contrast of 17 points.", "Between 0.5 and 5 eV, a small sphere of it in water absorbs with its most prominent peak at 1.57 eV, where its cross-section for each volume is 18 μm² per μm³ and ε is −4.3 + 7.3i for the polarisation that absorbs most. By 5 eV that cross-section has risen further, to 68. The sphere's plasmon needs ε₁ near −3.5 and a small ε₂.", "From 4.97 eV to 6.07 eV, ε₁ is negative for one polarisation and positive for another, and that is the widest of several such stretches. But to count as hyperbolic it has to be larger in size than ε₂ in both, and no such range is 0.05 eV wide. Within that stretch it comes nearest at 5.24 eV, where ε is −1.2 + 6.7i across c and 1.2 + 6.0i along c."]}, "run_times": {"this_property": ["r²SCAN single point with independent-particle optics (8 atoms, 490 k-points, 245-point k-mesh for the optics, 129 bands, k·p interpolation between the k-points): 53 s on 4 vCPUs (AMD EPYC)."]}}